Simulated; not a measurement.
{"formula": "CsNaLaF5", "space_group": "C2/c", "property": "relaxed structure and formation energy", "method": {"name": "r²SCAN", "program": "dft", "known_error": "On oxides and halides in our tests, it missed measured formation enthalpies by 0.07 eV per atom and volumes by 1% on average. Its competing phases and elements may have used any of our builds. Put on one zero, their energies agreed within 0.13 meV per atom in nine of ten, but about one magnetic run in fifty ended in another state."}, "notes": ["A learned potential took the relaxation's first steps, and DFT finished it. No distortion of lower symmetry was looked for, except any that an order of spins or orbitals brings, so the crystal may be unstable against one.", "The hull is built from a list of measured and predicted phases of these elements, in the same method. Most of those were relaxed by a learned potential and then loosely by DFT, which in a few left the potential's cell as it was.", "A label such as F1 counts that element's sites, in the structure's order.", "The formation energy is relative to bcc Cs, bcc Na, double hcp La and F₂ molecules.", "Our list of phases has no other structure of this formula, so none was compared.", "The gap of a halide in r²SCAN is typically 25 to 35% too narrow, by our tests."], "structure": {"cell": {"a": 8.067, "b": 11.132, "c": 8.938, "beta": 112.83}, "sites": [["Cs", "4e", 0, 0.3354, 0.25], ["Na", "4e", 0, 0.6855, 0.25], ["La", "4a", 0, 0, 0], ["F", "4e", 0, 0.0677, 0.25], ["F", "8f", 0.091, 0.1919, 0.6012], ["F", "8f", 0.2021, 0.4416, 0.9073]], "relaxed_in": "r²SCAN", "before_relaxation": {"source": "a calculated one from the Alexandria database", "space_group": "C2/c", "cell": {"a": 7.893, "b": 11.253, "c": 8.955, "beta": 110.52}, "sites": [["Cs", "4e", 0, 0.3361, 0.25], ["Na", "4e", 0, 0.6845, 0.25], ["La", "4a", 0, 0, 0], ["F", "4e", 0, 0.0681, 0.25], ["F", "8f", 0.0901, 0.1891, 0.5995], ["F", "8f", 0.1999, 0.4417, 0.9143]]}}, "values": {"formation_energy_eV_per_atom": -3.62, "energy_above_hull_meV_per_atom": 109, "cohesive_energy_eV_per_atom": 4.88, "band_gap_eV": 6.8, "gap_is_direct": false, "least_direct_gap_eV": 6.81, "density_g_per_cm3": 3.5, "volume_Å3_per_atom": 23.12, "magnetic_order": "none", "dimensions_of_bonding": 3, "is_polar": false, "nearest_neighbours_Å": {"Na–F": 2.2, "La–F": 2.31, "Cs–F": 2.98}, "neighbours": {"Cs": "7 F at 2.98 to 3.34 Å", "Na": "4 F (2 at 2.20 and 2 at 2.22 Å) [NaF₄ tetrahedron, angles 100 to 116°]", "La": "6 F (2 at 2.31, 2 at 2.32 and 2 at 2.36 Å) [LaF₆ octahedron]", "F1": "2 La at 2.36 Å (143° apart) and 1 Cs at 2.98 Å", "F2": "1 Na at 2.22 Å, 1 La at 2.32 Å and 2 Cs at 3.06 and 3.34 Å", "F3": "1 Na at 2.20 Å, 1 La at 2.31 Å and 1 Cs at 3.00 Å"}, "shortest_distances_of_other_pairs_Å": {"Cs–Na": 3.9}, "lowest_mixture_of_other_formulas": [{"formula": "CsLaF4", "space_group": "Pnma", "share_of_atoms": 0.75, "formation_energy_eV_per_atom": -3.988, "structure_is_by_analogy": true}, {"formula": "NaF", "space_group": "Fm-3m", "share_of_atoms": 0.25, "formation_energy_eV_per_atom": -2.951, "structure_is_from": "the Materials Project"}], "energy_above_that_mixture_meV_per_atom": 109}, "notes_on_the_results": {"notes": ["Through its 4 F, Na shares corners with 4 La. Through its 6 F, La shares corners with 4 Na and 2 La (La–F–La 143°). That count leaves out Cs.", "No moments survive from a start with parallel spins.", "The band gap is indirect, from the zone-boundary point k = (0, 1, 0) to Γ. The least direct gap lies at Γ. Here k is in the reciprocal axes of the conventional cell."]}, "run_times": {"relaxation_and_ground_state": ["The learned potential PET-MAD, first guess at the structure, which DFT may not use (16 atoms): 10 s on 4 vCPUs (AMD EPYC).", "r²SCAN single point (16 atoms, 24 k-points, spin-polarised): 20 s on 4 vCPUs (Intel Xeon).", "r²SCAN single point (16 atoms, 96 k-points): 8 s on 16 vCPUs (AMD EPYC).", "r²SCAN relaxation (16 atoms, 24 k-points, 6 steps): 12 s on 16 vCPUs (Intel Xeon).", "r²SCAN single point with band energies (16 atoms, 30 k-points, bands at 76 k-points): 23 s on 16 vCPUs (Intel Xeon).", "r²SCAN single point with band energies (16 atoms, 30 k-points, bands at 27 k-points): 26 s on 4 vCPUs (Intel Xeon).", "Together these used 15 vCPU-minutes."]}}